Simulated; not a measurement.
{"formula": "ZnSO4·7H2O", "space_group": "P2_12_12_1", "property": "relaxed structure and ground state", "method": {"name": "r²SCANh", "program": "dft", "in_general": "The crystal is relaxed with density functional theory in a plane-wave PAW code, using r²SCANh, a hybrid of r²SCAN with a tenth of exact exchange, with spin. DFT starts from a learned potential's guess (PET-MAD or PET-OMat) where that lies near the starting structure, and from the starting structure too where the guess goes far. A few collinear magnetic orders are tried wherever a moment survives, and the relaxation keeps the starting symmetry unless such an order lowers it. All this is at 0 K, for perfectly ordered crystals, without zero-point energy, spin–orbit coupling, a Hubbard U or long-range dispersion forces. Here r²SCAN relaxes each crystal first and searches its magnetic orders. r²SCANh then relaxes it again on a coarser k-mesh, and its energy is corrected to the usual mesh by the change that r²SCAN shows between the two. That leaves an error of about 2 meV per atom in an insulator, and up to 20 in a metal. Where both functionals give a crystal no moments and a gap of over 0.15 eV, and r²SCAN shows that the coarser mesh displaces its structure, that is corrected in the same way."}, "structure": {"cell": {"a": 6.71, "b": 11.805, "c": 11.974}, "sites": [["Zn", "4a", 0.0398, 0.0818, 0.3959], ["H", "4a", -0.0107, 0.5187, 0.3668], ["H", "4a", 0.0197, 0.8961, 0.5267], ["H", "4a", 0.026, 0.6366, 0.8888], ["H", "4a", 0.049, 0.5664, 0.483], ["H", "4a", 0.1033, 0.268, 0.2805], ["H", "4a", 0.1293, 0.7658, 0.1962], ["H", "4a", 0.0955, 0.9042, -0.0019], ["H", "4a", 0.2249, 0.5821, 0.9386], ["H", "4a", 0.1672, 0.7795, 0.9671], ["H", "4a", 0.1995, 0.8798, 0.4454], ["H", "4a", 0.1893, 0.4209, 0.7235], ["H", "4a", 0.1982, 0.9192, 0.7259], ["H", "4a", 0.2437, 0.5443, 0.682], ["H", "4a", 0.2533, 0.9542, 0.2472], ["S", "4a", 0.0037, 0.2214, 0.8208], ["O", "4a", 0.0003, 0.2426, 0.3326], ["O", "4a", 0.0161, 0.3466, 0.8228], ["O", "4a", 0.0633, 0.5008, 0.4345], ["O", "4a", 0.0687, 0.1746, 0.9282], ["O", "4a", 0.0723, 0.9195, 0.4548], ["O", "4a", 0.1086, 0.6298, 0.9554], ["O", "4a", 0.1353, 0.1778, 0.7299], ["O", "4a", 0.2021, 0.6858, 0.7028], ["O", "4a", 0.1924, 0.0297, 0.246], ["O", "4a", 0.1943, 0.8597, 0.957], ["O", "4a", 0.2351, 0.5367, 0.1684]], "relaxed_in": "r²SCANh", "starting_structure": "a measured one from the Crystallography Open Database", "before_relaxation": {"space_group": "P2_12_12_1", "cell": {"a": 6.772, "b": 11.728, "c": 11.973}, "sites": [["Zn", "4a", 0.0399, 0.0777, 0.3939], ["H", "4a", 0.015, 0.518, 0.374], ["H", "4a", 0.026, 0.885, 0.496], ["H", "4a", 0.038, 0.631, 0.903], ["H", "4a", 0.06, 0.568, 0.475], ["H", "4a", 0.085, 0.254, 0.271], ["H", "4a", 0.092, 0.754, 0.193], ["H", "4a", 0.122, 0.904, 0.005], ["H", "4a", 0.176, 0.585, 0.945], ["H", "4a", 0.186, 0.81, 0.965], ["H", "4a", 0.197, 0.871, 0.432], ["H", "4a", 0.21, 0.436, 0.714], ["H", "4a", 0.216, 0.912, 0.724], ["H", "4a", 0.238, 0.542, 0.695], ["H", "4a", 0.246, 0.964, 0.25], ["S", "4a", 0.0092, 0.2266, 0.817], ["O", "4a", 0.0047, 0.2392, 0.3293], ["O", "4a", 0.0171, 0.3511, 0.814], ["O", "4a", 0.0657, 0.5097, 0.4376], ["O", "4a", 0.0737, 0.1851, 0.9247], ["O", "4a", 0.0737, 0.9147, 0.4512], ["O", "4a", 0.1091, 0.627, 0.96], ["O", "4a", 0.1369, 0.1803, 0.7287], ["O", "4a", 0.1924, 0.6886, 0.7047], ["O", "4a", 0.1939, 0.0288, 0.2485], ["O", "4a", 0.2032, 0.8642, 0.964], ["O", "4a", 0.2269, 0.5318, 0.1726]]}}, "values": {"volume_Å3_per_atom": 8.78, "density_g_per_cm3": 2.01, "formation_energy_eV_per_atom": -1.19, "band_gap_eV": 6.53, "least_direct_gap_eV": 6.53, "magnetic_order": "none"}, "measured": ["The calculation began from the structure of COD 9017540 (Anderson et al., Mineralogical Magazine, 2005)."], "notes_on_the_results": {"notes": ["Relaxed ZnSO₄·7H₂O: space group P2_12_12_1, 108 atoms in the primitive cell, 8.78 Å³ per atom, 2.01 g/cm³", "Neighbours: Zn has 6 O at 2.05 to 2.16 Å [ZnO₆ octahedron, angles 86 to 96°]. H1, H2, H3, H4, H6, H7, H9, H11 and H12 have 1 O at 0.97 to 0.98 Å, and face 1 O at 1.76 to 1.91 Å (O–H···O 160 to 173°). H5, H8, H10, H13 and H14 have 1 O at 0.98 Å, and face 1 O at 1.69 to 1.74 Å (O–H···O 170 to 178°). S has 4 O (2 at 1.47, 1 at 1.48 and 1 at 1.49 Å). O1, O5, O6, O9, O10 and O11 have 2 H at 0.97 to 0.98 Å (105 to 109° apart) and 1 Zn at 2.05 to 2.16 Å. O2, O4, O7 and O8 have 1 S at 1.47 to 1.49 Å. O3 has 2 H at 0.97 Å (106° apart).", "The strongest bonds, judged by their lengths, form separate ZnO₆H₁₂, SO₄ and H₂O groups, and the shortest contact between those is H–O at 1.69 Å. Between atoms other than H it is O–O at 2.67 Å.", "DFT ends in this structure both from the starting structure and from a learned potential's guess. Those two relaxations were in r²SCAN, from whose result r²SCANh went on.", "Formation energy: −1.190 eV per atom, from hcp Zn (space group P6_3/mmc), H₂ molecules, orthorhombic S₈ (space group Fddd) and O₂ molecules.", "Magnetism: no moments.", "r²SCAN had relaxed the crystal to 8.80 Å³ per atom.", "Band gap (r²SCANh): 6.53 eV, direct, at Γ. On this structure r²SCAN's gap is 5.58 eV, and direct."]}, "run_times": {"this_calculation": ["The learned potential PET-MAD, first guess at the structure, which DFT may not use (108 atoms): 69 s on 4 vCPUs (Intel Xeon).", "r²SCAN single point, 3 runs (108 atoms): from 26 s to 41 s (both of those: 12 k-points, spin-polarised) on 16 vCPUs, summing to 97 s.", "r²SCAN single point (108 atoms, 4 k-points): 18 s on 4 vCPUs (AMD EPYC).", "r²SCAN relaxation, 4 runs (108 atoms): from 20 s (12 k-points, 3 steps) to 58 s (12 k-points, 8 steps) on 16 vCPUs, summing to 2.8 min.", "r²SCANh relaxation (108 atoms, 4 k-points, 6 steps): 73 s on 32 vCPUs (Intel Xeon).", "r²SCAN single point with band energies, 2 runs (108 atoms, 12 k-points): 21 s (bands at 4 k-points) and 71 s (bands at 46 k-points) on 16 vCPUs.", "r²SCANh single point (108 atoms, 8 k-points): 37 s on 32 vCPUs (AMD EPYC).", "Together these used 2.7 vCPU-hours."]}}